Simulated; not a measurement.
{"material": "HfO2 with Ca on 3.12% of the cation sites and compensating vacancies on 1.56% of the O sites, as a (111) film at +1% biaxial strain", "wanted": "its permittivity, stiffness and piezoelectric constants", "series": ["Fluorite oxides with 1 Ca on cation sites and 1 anion vacancy, in a cell of 32 formula units, as a (111) film at +1% strain: the host changes", "HfO2 with 1 X on cation sites and 1 anion vacancy, in a cell of 32 formula units, as a (111) film at +1% strain: the element X changes", "HfO2 with 1 Ca on cation sites and 1 anion vacancy, in a cell of 32 formula units, as a (111) film: the strain changes"], "method": "Plane-wave PAW DFT in our DFT code, at 0 K, in a neutral periodic cell of 32 formula units, Hf31CaO63, with a smooth cutoff centred at 570 eV (510 in HSE06). Structures were searched with the learned potential PET-MAD, and relaxed on the forces of r²SCAN+rVV10. The cations are in one fixed quasi-random arrangement. Vacancies and guest anions are on the lowest sites that a search of each stress-free phase found. The search for the tetragonal phase leans against forms in which Hf and Zr lose their eighth bond, so such a form can lie lower. The film is a bulk cell with no surfaces, whose plane is held at this strain from the same composition's stress-free polar phase (positive is tensile). It can stretch and shear out of that plane. The other phases are clamped to that plane, each in the lowest of the orientations that fit it best. One that wasn't found may last in an orientation that fits less well. Values in r²SCAN, PBEsol and LDA are each relaxed again in that functional, on its own lattice. Gaps are between the last filled and the first empty level on four k-points that include Γ, after a search for lower electronic states, and HSE06's are on the r²SCAN+rVV10 structures. Optical permittivities and Born charges are by perturbation theory, on k-points that our DFT code refines. The ions' harmonic response, the stiffness and the Berry phases are by finite differences on the k-point (¼, ¼, ¼).", "definitions": "Permittivities are relative and at fixed strain, stiffnesses are at fixed field, and piezoelectric constants are the proper ones. All are those of one domain, with no part from moving walls, hopping defects or a change of phase. Axes 1, 2 and 3 are x, y and z, which lie along or near each cell's a, b and c. In the polar phase a is the long axis, and c points along the polarisation as counted from the fluorite structure. The tetragonal phase has a cell like the fluorite's, and its fourfold axis is that of its largest shift, which is usually a. d33f is along the normal of the film, with the plane across it clamped. A mean is a third of the trace. Stiffnesses are the slopes of the stress in the strained state, and C13 is that of σ3. The effective polar frequency is that at which one vibration with all the Born charges' strength would give the ions' part of the permittivity. The shifts are means along axis 3, for a field or a strain along it, and linearity is tested only there. Coordinations are Hoppe's effective ones.", "known_errors": ["Mean errors of r²SCAN+rVV10 against measurements at room temperature, with marks that were set beforehand: monoclinic and polar fluorites' static permittivity, 17% on 4 values (mark 25%); bulk yttria-stabilised zirconia's static permittivity, 21% on 4 values (mark 20%) and 44% on 1 change with doping, which misses; doped tetragonal and cubic films' static permittivity, 41% on 6 values (mark 25%), which misses; yttria-stabilised zirconia's optical permittivity, 9% on 1 value (mark 10%).", "For HfO2 and its alloys alone, the sizes were off by these amounts: static permittivity −31 to +145% (8 values).", "For ZrO2 and its alloys alone, the sizes were off by these amounts: static permittivity −11 to +27% (6 values); optical permittivity +9% (1 value).", "Laboratories differ by up to about half on these permittivities. Stiffnesses, piezoelectric constants, strained films and uncompensated vacancies weren't checked against measurements.", "Against denser k-meshes, in one or two doped cells, the semilocal permittivities, stiffnesses and e33 moved by 0.2% at most, and the shears' e by under 2%, but the one k-point splits tetragonal HfO2's two equal principal values by up to 6%.", "In 16 polar cells VASP, along our DFT code's patterns of shifts, differed on average by 2.9% in the ions' part of ε33, 3.7% in e33 and 0.6% in C33.", "In 3 doped hafnias, the standard deviation between two or three quasi-random arrangements was 0 to 2% in the monoclinic phase's mean static permittivity, 1 to 5% in the polar one's, 18 to 39% in the tetragonal one's and 7 to 43% in e33.", "In 5 doped zirconias, the standard deviation between two or three quasi-random arrangements was 0 to 1% in the monoclinic phase's mean static permittivity, 1 to 10% in the polar one's, 2 to 7% in the tetragonal one's and 3 to 32% in e33."], "doubts": ["Some of these results are doubtful; see the notes after them."], "phases": {"polar orthorhombic (Pca2₁)": {"mean_static_permittivity": {"r²SCAN+rVV10": 21.8, "r²SCAN": 22.6, "PBEsol": 23.2, "LDA": 21.9}, "static_permittivity_normal_to_the_film": {"r²SCAN+rVV10": 21.3, "r²SCAN": 22.0, "PBEsol": 22.7, "LDA": 21.5}, "static_permittivity_11_22_33": {"r²SCAN+rVV10": [19.3, 23.2, 22.8], "r²SCAN": [19.8, 24.2, 23.7], "PBEsol": [20.5, 25.1, 23.8], "LDA": [19.5, 23.7, 22.3]}, "mean_optical_permittivity": {"r²SCAN+rVV10": 4.67, "r²SCAN": 4.64, "PBEsol": 5.06, "LDA": 5.09}, "e33_C_per_m2": {"r²SCAN+rVV10": -1.22, "r²SCAN": -1.15, "PBEsol": -1.15, "LDA": -1.24}, "e31_C_per_m2": {"r²SCAN+rVV10": -1.64, "r²SCAN": -2.01, "PBEsol": -1.61, "LDA": -1.22}, "e32_C_per_m2": {"r²SCAN+rVV10": -1.46, "r²SCAN": -1.5, "PBEsol": -1.4, "LDA": -1.34}, "e15_C_per_m2": {"r²SCAN+rVV10": -0.27, "r²SCAN": -0.36, "PBEsol": -0.27, "LDA": -0.17}, "e24_C_per_m2": {"r²SCAN+rVV10": 0.58, "r²SCAN": 0.55, "PBEsol": 0.62, "LDA": 0.67}, "d33f_pm_per_V": {"r²SCAN+rVV10": -1.33, "r²SCAN": -1.65, "PBEsol": -1.23, "LDA": -0.81}, "C11_C22_C33_GPa": {"r²SCAN+rVV10": [360, 392, 392], "r²SCAN": [332, 389, 391], "PBEsol": [344, 375, 375], "LDA": [384, 395, 392]}, "C23_C13_C12_GPa": {"r²SCAN+rVV10": [125, 106, 137], "r²SCAN": [123, 94, 124], "PBEsol": [122, 104, 132], "LDA": [132, 123, 152]}, "C44_C55_C66_GPa": {"r²SCAN+rVV10": [90, 83, 120], "r²SCAN": [88, 76, 115], "PBEsol": [83, 77, 113], "LDA": [88, 86, 123]}, "gap_eV": {"r²SCAN+rVV10": 4.05, "r²SCAN": 4.13, "PBEsol": 3.64, "LDA": 3.59, "HSE06": 5.2}, "lattice_constants_A": {"r²SCAN+rVV10": [5.258, 5.044, 5.079], "r²SCAN": [5.274, 5.056, 5.094], "PBEsol": [5.255, 5.044, 5.076], "LDA": [5.207, 5.004, 5.031]}, "what_explains_them_in_r²SCAN+rVV10": {"angles_deg": [90.7, 90.7, 90.6], "volume_per_cation_site_A3": 33.67, "density_g_per_cm3": 10.144, "by_element": {"Ca": {"coordination": 5.9, "bond_A": 2.303, "bader_charge_e": 1.58, "mean_born_charge_e": 2.54, "shift_against_O_pm_per_MV_per_cm": 0.84, "shift_against_O_pm_per_percent_of_strain": -1.89}, "Hf": {"coordination": 6.6, "bond_A": 2.134, "bader_charge_e": 2.73, "mean_born_charge_e": 5.17, "shift_against_O_pm_per_MV_per_cm": 0.76, "shift_against_O_pm_per_percent_of_strain": -0.92}, "O": {"coordination": 3.4, "bond_A": 2.136, "bader_charge_e": -1.37, "mean_born_charge_e": -2.58}}, "mean_stress_in_the_plane_GPa": 3.7, "anions'_mean_polar_shift_A": 0.268, "vacancies'_and_guest_anions'_sites": [{"what": "anion vacancy", "bonded_sites": ["Ca", "Hf", "Hf"], "nearest_dopant_A": 2.0}], "effective_polar_frequency_per_cm": 298, "ions'_part_of_the_permittivity_33": {"linear": 18.2, "between fields of ±1 MV/cm": 18.2}, "with_the_ions_clamped": {"e33_C_per_m2": 0.58, "C33_GPa": 435}, "ions'_part_of_e33_C_per_m2": {"linear": -1.8, "between strains of ±0.5%": -1.8}}}, "tetragonal (P4₂/nmc)": {"orientation": "It has its fourfold axis at about 55° to the film's normal.", "mean_static_permittivity": {"r²SCAN+rVV10": 27.0, "r²SCAN": 27.6, "PBEsol": 28.0, "LDA": 26.8}, "static_permittivity_normal_to_the_film": {"r²SCAN+rVV10": 25.6, "r²SCAN": 26.3, "PBEsol": 26.7, "LDA": 25.4}, "static_permittivity's_principal_values": {"r²SCAN+rVV10": [20.1, 28.8, 32.1], "r²SCAN": [20.6, 29.3, 32.9], "PBEsol": [21.5, 29.4, 33.2], "LDA": [20.7, 27.9, 31.9]}, "mean_optical_permittivity": {"r²SCAN+rVV10": 4.67, "r²SCAN": 4.64, "PBEsol": 5.06, "LDA": 5.09}, "gap_eV": {"r²SCAN+rVV10": 4.81, "r²SCAN": 4.85, "PBEsol": 4.3, "LDA": 4.29, "HSE06": 5.97}, "lattice_constants_A": {"r²SCAN+rVV10": [5.173, 5.059, 5.092], "r²SCAN": [5.19, 5.071, 5.105], "PBEsol": [5.166, 5.058, 5.091], "LDA": [5.116, 5.017, 5.048]}, "share_of_Hf_and_Zr_with_eight_bonds_of_those_that_vacancies_allow": {"r²SCAN+rVV10": 0.22, "r²SCAN": 0.18, "PBEsol": 0.22, "LDA": 0.22}, "what_explains_them_in_r²SCAN+rVV10": {"angles_deg": [90.4, 91.5, 91.4], "volume_per_cation_site_A3": 33.29, "density_g_per_cm3": 10.258, "by_element": {"Ca": {"coordination": 6.8, "bond_A": 2.323, "bader_charge_e": 1.58, "mean_born_charge_e": 2.52, "shift_against_O_pm_per_MV_per_cm": 1.1}, "Hf": {"coordination": 6.5, "bond_A": 2.128, "bader_charge_e": 2.73, "mean_born_charge_e": 5.18, "shift_against_O_pm_per_MV_per_cm": 1.01}, "O": {"coordination": 3.4, "bond_A": 2.133, "bader_charge_e": -1.37, "mean_born_charge_e": -2.59}}, "mean_stress_in_the_plane_GPa": 0.0, "anions'_mean_tetragonal_shift_along_a_b_c_A": [0.28, 0.01, 0.02], "vacancies'_and_guest_anions'_sites": [{"what": "anion vacancy", "bonded_sites": ["Ca", "Hf", "Hf", "Hf"], "nearest_dopant_A": 2.1}], "effective_polar_frequency_per_cm": 261, "ions'_part_of_the_permittivity_33": {"linear": 24.2, "between fields of ±1 MV/cm": 24.3}}}, "monoclinic (P2₁/c)": {"orientation": "It has its long axis (when stress-free) at about 55° to the film's normal, its twofold axis at about 55° to the film's normal and the normal within its obtuse angle.", "mean_static_permittivity": {"r²SCAN+rVV10": 18.2, "r²SCAN": 18.4, "PBEsol": 19.0, "LDA": 18.2}, "static_permittivity_normal_to_the_film": {"r²SCAN+rVV10": 19.8, "r²SCAN": 20.1, "PBEsol": 20.6, "LDA": 19.5}, "static_permittivity's_principal_values": {"r²SCAN+rVV10": [15.9, 18.6, 20.0], "r²SCAN": [15.8, 19.2, 20.3], "PBEsol": [16.3, 19.7, 20.9], "LDA": [15.9, 18.7, 19.9]}, "mean_optical_permittivity": {"r²SCAN+rVV10": 4.68, "r²SCAN": 4.65, "PBEsol": 5.07, "LDA": 5.1}, "gap_eV": {"r²SCAN+rVV10": 4.07, "r²SCAN": 4.2, "PBEsol": 3.67, "LDA": 3.57, "HSE06": 5.24}, "lattice_constants_A": {"r²SCAN+rVV10": [5.079, 5.283, 4.92], "r²SCAN": [5.099, 5.295, 4.934], "PBEsol": [5.077, 5.286, 4.916], "LDA": [5.026, 5.245, 4.874]}, "what_explains_them_in_r²SCAN+rVV10": {"angles_deg": [89.7, 94.7, 90.0], "volume_per_cation_site_A3": 32.9, "density_g_per_cm3": 10.382, "by_element": {"Ca": {"coordination": 5.8, "bond_A": 2.266, "bader_charge_e": 1.57, "mean_born_charge_e": 2.6, "shift_against_O_pm_per_MV_per_cm": 0.62}, "Hf": {"coordination": 6.6, "bond_A": 2.116, "bader_charge_e": 2.71, "mean_born_charge_e": 5.13, "shift_against_O_pm_per_MV_per_cm": 0.5}, "O": {"coordination": 3.4, "bond_A": 2.115, "bader_charge_e": -1.36, "mean_born_charge_e": -2.57}}, "mean_stress_in_the_plane_GPa": -5.6, "vacancies'_and_guest_anions'_sites": [{"what": "anion vacancy", "bonded_sites": ["Ca", "Hf", "Hf"], "nearest_dopant_A": 2.1}], "effective_polar_frequency_per_cm": 340, "ions'_part_of_the_permittivity_33": {"linear": 13.9, "between fields of ±1 MV/cm": 13.9}}}}, "changes": {"from": "HfO2 with Ca on 3.12% of the cation sites and compensating vacancies on 1.56% of the O sites, as a (111) film at 0% biaxial strain", "the polar phase's static permittivity normal to the film": {"r²SCAN+rVV10": 0.1, "r²SCAN": 0.1, "PBEsol": 0.1, "LDA": 0.1, "methods_agree_on_the_sign": "too close to tell"}, "the polar phase's e33, in C/m²": {"r²SCAN+rVV10": 0.08, "r²SCAN": 0.02, "PBEsol": 0.07, "LDA": 0.12, "methods_agree_on_the_sign": "yes"}, "the polar phase's d33 with its plane clamped, in pm/V": {"r²SCAN+rVV10": 0.55, "r²SCAN": 0.49, "PBEsol": 0.6, "LDA": 0.66, "methods_agree_on_the_sign": "yes"}, "the tetragonal phase's static permittivity normal to the film, with its fourfold axis at about 55° to the film's normal": {"r²SCAN+rVV10": -9.1, "r²SCAN": -8.4, "PBEsol": -9.6, "LDA": -11.0, "methods_agree_on_the_sign": "yes", "note": "In at least one method the other case's tetragonal cell is far from its pure phase."}}, "r²SCAN+rVV10_structure_of_the_polar_phase": {"cell_A": [[10.516, -0.055, -0.071], [-0.059, 10.088, -0.071], [-0.059, -0.055, 10.157]], "fractional_positions": {"Ca": "0.9885 0.9919 0.9962", "Hf": "0.9822 0.9899 0.5023; 0.0145 0.7596 0.7522; 0.0145 0.7587 0.2485; 0.9826 0.4876 0.9969; 0.9811 0.4951 0.5041; 0.0150 0.2591 0.7463; 0.0079 0.2673 0.2671; 0.7680 0.9908 0.7504; 0.7685 0.9915 0.2490; 0.7369 0.7609 0.0014; 0.7332 0.7597 0.5005; 0.7648 0.4914 0.7513; 0.7657 0.4948 0.2486; 0.7329 0.2555 0.0009; 0.7307 0.2558 0.5003; 0.4834 0.9880 0.0009; 0.4818 0.9889 0.5011; 0.5171 0.7580 0.7496; 0.5156 0.7592 0.2503; 0.4888 0.4942 0.9988; 0.4826 0.4907 0.4982; 0.5169 0.2571 0.7481; 0.5159 0.2570 0.2496; 0.2640 0.9869 0.7541; 0.2635 0.9897 0.2535; 0.2336 0.7569 0.0004; 0.2318 0.7579 0.5003; 0.2665 0.4950 0.7467; 0.2656 0.4915 0.2462; 0.2518 0.2625 0.9891; 0.2347 0.2565 0.4988", "O": "0.8628 0.8503 0.8701; 0.8828 0.8550 0.6246; 0.8650 0.8575 0.3776; 0.8753 0.8452 0.1312; 0.9339 0.5873 0.8213; 0.8153 0.5914 0.5721; 0.9319 0.5909 0.3240; 0.8153 0.5861 0.0670; 0.8646 0.3528 0.8758; 0.8823 0.3569 0.6253; 0.8631 0.3569 0.3774; 0.8893 0.3568 0.1281; 0.9281 0.0949 0.8027; 0.8128 0.0876 0.5637; 0.9353 0.0908 0.3208; 0.8190 0.1015 0.0819; 0.6150 0.8946 0.8770; 0.6319 0.8937 0.6253; 0.6141 0.8938 0.3763; 0.6318 0.8972 0.1252; 0.6813 0.6578 0.8200; 0.5658 0.6595 0.5690; 0.6818 0.6596 0.3200; 0.5677 0.6610 0.0725; 0.6157 0.3943 0.8740; 0.6328 0.3935 0.6246; 0.6141 0.3944 0.3748; 0.6365 0.3925 0.1246; 0.6788 0.1569 0.8224; 0.5655 0.1581 0.5717; 0.6806 0.1592 0.3209; 0.5619 0.1594 0.0704; 0.3682 0.8537 0.8763; 0.3817 0.8562 0.6272; 0.3645 0.8543 0.3763; 0.3848 0.8570 0.1260; 0.4337 0.5919 0.8213; 0.3168 0.5910 0.5701; 0.4310 0.5892 0.3181; 0.3153 0.5847 0.0681; 0.3699 0.3588 0.8686; 0.3845 0.3551 0.6213; 0.3619 0.3557 0.3704; 0.3900 0.3580 0.1210; 0.4260 0.0955 0.8277; 0.3147 0.0906 0.5733; 0.4306 0.0913 0.3235; 0.3017 0.0901 0.0730; 0.1254 0.8840 0.8713; 0.1311 0.8958 0.6247; 0.1142 0.8929 0.3774; 0.1390 0.8828 0.1315; 0.1810 0.6538 0.8218; 0.0672 0.6602 0.5734; 0.1831 0.6560 0.3229; 0.0710 0.6471 0.0772; 0.1196 0.3923 0.8767; 0.1347 0.3939 0.6243; 0.1137 0.3989 0.3770; 0.1334 0.3545 0.1236; 0.1734 0.1520 0.8331; 0.0661 0.1629 0.5668; 0.1766 0.1581 0.3179"}}, "notes_on_the_results": {"doubts": ["In every method the tetragonal cell has distorted with the cell's own period, and only 18 to 22% of the Hf and Zr that could have eight bonds keep them. That can halve its permittivity."]}, "run_times": ["one phase's search with PET-MAD, and its r²SCAN+rVV10 relaxations in our DFT code, 6 runs (95 atoms): 601 to 2,834 s each on 4 vCPUs (AMD EPYC).", "one phase's r²SCAN+rVV10 relaxations in our DFT code as a clamped film, with starts and steps from PET-MAD, 3 runs (95 atoms): 98 to 587 s each on 8 vCPUs (AMD EPYC).", "r²SCAN+rVV10 relaxations and responses to fields and strains, for 3 phases, in our DFT code (95 atoms): 7,438 s on 16 vCPUs (Intel Xeon).", "the phases relaxed again in r²SCAN, in our DFT code, with steps from PET-MAD (95 atoms): 207 s on 8 vCPUs (AMD EPYC).", "r²SCAN relaxations and responses to fields and strains, for 3 phases, in our DFT code (95 atoms): 2,823 s on 16 vCPUs (Intel Xeon).", "the phases relaxed again in PBEsol, in our DFT code, with steps from PET-MAD (95 atoms): 134 s on 8 vCPUs (AMD EPYC).", "PBEsol relaxations and responses to fields and strains, for 3 phases, in our DFT code (95 atoms): 951 s on 16 vCPUs (AMD EPYC).", "the phases relaxed again in LDA, in our DFT code, with steps from PET-MAD (95 atoms): 256 s on 8 vCPUs (AMD EPYC).", "LDA relaxations and responses to fields and strains, for 3 phases, in our DFT code (95 atoms): 1,090 s on 16 vCPUs (AMD EPYC).", "HSE06 single points in our DFT code, with a search for lower electronic states (95 atoms): 30 s on one H100."]}